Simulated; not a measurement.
{"formula": "CaYZnGa", "space_group": "F-43m", "property": "optical response and colour of a metal", "method": {"name": "r²SCAN", "program": "dft", "known_error": "In our tests on 21 metals, its reflectance near 633 nm missed the measured one by 4 percentage points in the median, but by 19 to 28 in copper, TiN and AuAl₂, and in an earlier test by 38 in VN."}, "notes": ["The spectrum is that of independent particles, without local fields or spin–orbit coupling. The free electrons' damping isn't calculated, but taken as 0.1 eV. The transitions between bands are smeared by 0.1 eV, and their lifetimes, which would smooth peaks and dips, are left out.", "A reflectance is a flat surface's at normal incidence, and the colour is that of its mirror reflection in daylight. They and ε are means over polarisations. The film is free-standing and has that mean ε, and the sunlight is AM1.5G. The sphere is far smaller than the wavelength, and a value for a range is a mean over photon energy.", "The lowest plasmon is taken as the first energy at which ε₁ rises through zero with an ε₂ under 2, or under 5 if that zero is sharp. The strongest peak of energy loss can lie far higher. Over 8 eV ε₁ often grazes zero, so the plasmon can be many eV wide, and another zero could have counted. Its energy hasn't been tested against measurement."], "values": {"unscreened_plasma_energy_of_free_electrons_eV": 4.2, "lowest_plasmon_eV": 12.65, "interband_onset_eV": null, "reflectance_percent": {"450 nm": 61, "550 nm": 55, "633 nm": 50, "650 nm": 49}, "permittivity_at_633_nm": {"ε1": 7.1, "ε2": 21}, "interband_ε2": {"0.5 eV": 48, "0.75 eV": 68, "1 eV": 21, "1.25 eV": 10, "1.5 eV": 7.6, "2 eV": 21, "3 eV": 13, "5 eV": 5.3}, "colour_CIELAB": {"L*": 79, "a*": -3, "b*": -5, "C*": 6}, "sunlight_absorbed_by_an_opaque_piece_percent": 40, "daylight_through_a_10_nm_film_percent": 19, "absorption_of_a_small_sphere_in_water_um2_per_um3": {"400 to 700 nm": 13, "700 to 1350 nm": 8.9}, "mean_interband_ε2_from_800_to_2500_nm": 34}, "structure": {"cell": {"a": 7.191}, "sites": [["Ca", "4a", 0, 0, 0], ["Y", "4b", 0.5, 0.5, 0.5], ["Zn", "4c", 0.25, 0.25, 0.25], ["Ga", "4d", 0.75, 0.75, 0.75]], "relaxed_in": "r²SCAN", "starting_structure": "a calculated one from the Alexandria database"}, "ground_state": {"method": "r²SCAN", "program": "dft", "energy_above_hull_meV_per_atom": 53, "magnetic_order": "none"}, "notes_on_the_results": {"notes": ["The mean ε₁ first rises through zero at 0.50 eV, but with an ε₂ of 61 that is too damped to count as a plasmon. The lowest zero that is sharp, or has little loss, is the plasmon at 12.65 eV.", "Up to 8 eV, the mean ε₂ of the transitions between bands has local peaks of 95 at 0.6 eV, 23 at 2.3 eV, 5.8 at 4.4 eV and 6.8 at 5.2 eV. It is already over 1 at 0.3 eV, the lowest energy that is looked at, so no onset is given. A clear window, in which it stays under 1 just above the plasmon, is looked for only where the plasmon lies under 5 eV.", "Between 0.5 and 5 eV, a small sphere of it in water absorbs with its most prominent peak at 4.76 eV, where its cross-section for each volume is 107 μm² per μm³ and ε is −2.0 + 4.2i. The sphere's plasmon needs ε₁ near −3.5 and a small ε₂."]}, "run_times": {"this_property": ["r²SCAN single point with independent-particle optics (4 atoms, 9×9×9 k-mesh, 61 bands, k·p interpolation between the k-points): 26 s on 4 vCPUs (AMD EPYC)."]}}